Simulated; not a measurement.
{"formula": "UIrGe", "space_group": "Pnma", "property": "Bader charges", "method": {"name": "r²SCAN, with Bader's analysis of the density", "program": "our DFT code", "known_error": "In our tests on over 100 crystals, our DFT code's and VASP's mean charges of an element differed by 0.01 e in the median, and by about 0.3 e at most, in perchlorates, where our DFT code's match a calculation with all the electrons."}, "notes": ["A Bader charge is not an oxidation state: in a salt it's usually smaller, and in an alloy it also counts how the atoms share the space.", "Our own script averages the atoms' charges, and gives any maximum of the density on a bond between two like atoms of a non-metal or metalloid to those atoms.", "Electrons between the atoms, as in an electride, count as an atom's unless the density has a maximum there.", "The values leave out spin–orbit coupling.", "The remaining notes are on the crystal's structure and ground state.", "A partly filled 5f shell has several states in r²SCAN, and a calculation can end in one that is up to 0.1 eV per atom above the lowest, with another gap and another ranking of the magnetic orders. In our tests, r²SCAN's volumes for metals with moments on uranium ran from 4% too small to 7% too large.", "DFT can miss strong correlation in the 5f bands of uranium, so the real states at the Fermi level may be quite different.", "r²SCAN can give a metal moments that are too large, or that the real one lacks, and can choose the wrong order."], "caution": "The crystal's structure or ground state is in some doubt; see the notes after the results.", "structure": {"cell": {"a": 6.959, "b": 4.342, "c": 7.558}, "sites": [["U", "4c", 0.0116, 0.25, 0.2075], ["Ir", "4c", 0.2759, 0.25, 0.9118], ["Ge", "4c", 0.1803, 0.25, 0.584]], "relaxed_in": "r²SCAN", "starting_structure": "a calculated one from the Materials Project"}, "values": {"mean_charges_e": {"U": 1.58, "Ir": -1.41, "Ge": -0.18}, "mean_basin_volumes_Å3": {"U": 19.3, "Ir": 22.0, "Ge": 15.8}}, "ground_state": {"method": "r²SCAN", "program": "our DFT code", "energy_above_hull_meV_per_atom": 0, "magnetic_order": "antiferromagnetic"}, "notes_on_the_results": {"notes": ["The remaining notes are on the crystal's structure and ground state.", "Learned potentials relaxed some other structures of this formula and put them higher, and DFT didn't calculate them, so one may still be lower.", "The ground state's moments on uranium are the spins alone, without the orbital moments that spin–orbit coupling brings. The real moments on uranium, and their order, may be quite different, and in many such metals they vanish.", "In its magnetic order, a distortion shifts atoms by up to 0.01 Å, which is averaged out in the structure that is given."]}, "run_times": {"this_property": ["Our DFT code, r²SCAN single point with Bader charges (24 atoms, 200 k-points, spin-polarised): 2.5 min on 16 vCPUs (AMD EPYC)."]}}